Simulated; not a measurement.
{"formula": "Hf4C3S", "space_group": "R-3m", "property": "Bader charges", "method": {"name": "r²SCAN, with Bader's analysis of the density", "program": "our DFT code", "known_error": "In our tests on over 100 crystals, our DFT code's and VASP's mean charges of an element differed by 0.01 e in the median, and by about 0.3 e at most, in perchlorates, where our DFT code's match a calculation with all the electrons."}, "notes": ["A Bader charge is not an oxidation state: in a salt it's usually smaller, and in an alloy it also counts how the atoms share the space.", "Our own script averages the atoms' charges, and gives any maximum of the density on a bond between two like atoms of a non-metal or metalloid to those atoms.", "Electrons between the atoms, as in an electride, count as an atom's unless the density has a maximum there.", "The values leave out spin–orbit coupling."], "values": {"mean_charges_e": {"Hf": 1.97, "C": -2.16, "S": -1.38}, "mean_basin_volumes_Å3": {"Hf": 11.8, "C": 14.2, "S": 20.8}}, "structure": {"cell": {"a": 3.355, "c": 33.956}, "sites": [["Hf", "6c", 0, 0, 0.1117], ["Hf", "6c", 0, 0, 0.3705], ["C", "3a", 0, 0, 0], ["C", "6c", 0, 0, 0.2533], ["S", "3b", 0, 0, 0.5]], "relaxed_in": "r²SCAN", "starting_structure": "a calculated one, made by putting other elements into a structure from the Materials Project or the Crystallography Open Database and relaxing it with the learned potential PET-OMat"}, "ground_state": {"method": "r²SCAN", "program": "our DFT code", "energy_above_hull_meV_per_atom": 50, "magnetic_order": "none"}, "notes_on_the_results": {"notes": ["The remaining notes are on the crystal's structure and ground state.", "Another structure of this formula, one from OQMD in space group P6_3/mmc, lies 36 meV per atom below the crystal."]}, "run_times": {"this_property": ["Our DFT code, r²SCAN single point with Bader charges (8 atoms, 1,024 k-points): 28 s on 4 vCPUs (AMD EPYC)."]}}